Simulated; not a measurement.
{"formula": "GaS", "space_group": "P6_3/mmc", "property": "the elastic constants, and the bulk, shear and Young's moduli", "method": {"name": "small strains, starting from the crystal as relaxed in PBE", "program": "our DFT code", "run_in": "PBE", "as_run": ["Our DFT code strained the relaxed crystal, in PBE."], "by_quantity": ["elastic constant C₁₁, elastic constant C₁₂, elastic constant C₁₃, elastic constant C₃₃, elastic constant C₄₄, elastic constant C₆₆: PBE; from a calculation that gave no moduli"], "in_general": "The cell is strained slightly along each independent direction, its atoms are relaxed, and the elastic constants are read from the stresses, in the ground state's own method and magnetic order. The moduli are Hill's means for a dense polycrystal at 0 K. They say how a perfect crystal gives at first, and nothing of when it yields or breaks. Our DFT code, VASP or ABINIT gives the forces and stresses, and our own scripts fit the constants to them. Outside our DFT code they also relax the atoms, and they correct VASP's stress for its cutoff."}, "notes": ["Our DFT code strained the relaxed crystal, in PBE."], "caution": "Some of these results are doubtful; see the notes after them.", "structure": {"cell": {"a": 3.63, "c": 17.78}, "sites": [["Ga", "4f", "1/3", "2/3", 0.1805], ["S", "4f", "1/3", "2/3", 0.6196]], "relaxed_in": "PBE", "starting_structure": "a measured one from the Crystallography Open Database"}, "values": {"bulk_modulus_in_GPa": null, "shear_modulus_in_GPa": null, "Young's_modulus_in_GPa": null}, "notes_on_the_results": {"notes": ["Elastic constants in GPa (atoms relaxed under strains of about 1%, x along a and y in the plane of a and b): C₁₁ = 92.2, C₁₂ = 21.5, C₁₃ = 0.8, C₃₃ = 2.1, C₄₄ = 0.3.", "Hill's mean would give a bulk modulus of 13.9 GPa and a shear modulus of 9.4 GPa. Those may be far off, and don't count as results, since the strain ε₄ costs too little to tell whether the crystal is mechanically stable."]}, "run_times": {"this_calculation": ["Our DFT code, PBE relaxation in a fixed cell for the elastic constants, 5 runs (8 atoms, 128 k-points): from 3 s (1 step) to 32 s (5 steps) on 4 vCPUs (Intel Xeon), summing to 85 s."]}}